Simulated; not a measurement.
{"formula": "Rb3CeBi2Te6", "space_group": "C2/m", "property": "electric field gradients and quadrupole couplings", "method": {"name": "r²SCAN+rVV10", "program": "dft", "known_error": "In our tests on 74 crystals, none a known magnet or with a U, 83 quadrupole couplings lay typically 10% from the measured ones, but small ones can be far off, and in four salts with nearly degenerate d orbitals Fe's Mössbauer splittings were mostly 1.6 to 3 times too large."}, "notes": ["The gradients are for atoms at rest. Vzz is the tensor's principal value of largest size. A coupling is the size of eQVzz/h, for the isotope's tabulated quadrupole moment Q (Stone, IAEA, INDC(NDS)-0833, 2021, and for Bi arXiv:2503.19488). A site's number counts its element's sites in the structure's order. The gradients are calculated with harder PAW data than usual, which can change the gradients at elements other than Bi by about a tenth.", "Spin–orbit coupling is left out, which can move the gradients at and beside Ce, Bi and Te. In our tests it moved some heavy elements' by next to nothing, and Bi's in Bi₂Se₃ by over half.", "The gradients are those of the magnetic state, whose order, uneven filling of the orbitals or slight distortion can give a site a gradient or an asymmetry that the structure's symmetry forbids. Where it makes a site's atoms differ, the largest is given. An NQR line leaves out the hyperfine field of that order, which would split it.", "The remaining notes are on the crystal's structure and ground state.", "r²SCAN leaves the 4f electron of trivalent Ce at the Fermi level, which can make an insulator a metal. A partly filled 4f shell has several states in r²SCAN, and a calculation can end in one that is up to 0.1 eV per atom above the lowest.", "The ground state's band edges weren't searched for again with spin–orbit coupling, so its gap with that may be too wide. The ground state's two gaps alone don't show whether spin–orbit coupling has inverted the bands.", "With spin–orbit coupling a gap in r²SCAN+rVV10 is usually too narrow, unless the bands are inverted, so it needn't be nearer the real one than the gap without.", "r²SCAN+rVV10 can choose the wrong magnetic order, or give one to a crystal that really has none."], "caution": "The crystal's structure or ground state is in some doubt; see the notes after the results.", "values": {"sites": {"Rb1": {"Vzz_1e21_V_per_m2": -3.34, "asymmetry": 0.11, "isotope": "87Rb", "quadrupole_coupling_size_MHz": 10.8, "highest_NQR_line_MHz": 5.4}, "Rb2": {"Vzz_1e21_V_per_m2": -3.14, "asymmetry": 0.12, "isotope": "87Rb", "quadrupole_coupling_size_MHz": 10.1, "highest_NQR_line_MHz": 5.08}, "Ce": {"Vzz_1e21_V_per_m2": null}, "Bi": {"Vzz_1e21_V_per_m2": -3.61, "asymmetry": 0.01, "Vzz_axis": "at 56° to its shortest bond (to Te)", "isotope": "209Bi", "quadrupole_coupling_size_MHz": 36.8, "highest_NQR_line_MHz": 6.13}, "Te1": {"Vzz_1e21_V_per_m2": -23.6, "asymmetry": 0.19}, "Te2": {"Vzz_1e21_V_per_m2": -23.7, "asymmetry": 0.18}}}, "structure": {"cell": {"a": 7.978, "b": 13.819, "c": 8.86, "beta": 107.48}, "sites": [["Rb", "2a", 0, 0, 0], ["Rb", "4g", 0, 0.3345, 0], ["Ce", "2d", 0, 0.5, 0.5], ["Bi", "4h", 0, 0.1668, 0.5], ["Te", "4i", 0.23, 0, 0.7058], ["Te", "8j", 0.2382, 0.3307, 0.7063]], "relaxed_in": "r²SCAN+rVV10", "starting_structure": "a calculated one from the Alexandria database"}, "ground_state": {"method": "r²SCAN+rVV10", "program": "dft", "energy_above_hull_meV_per_atom": 6, "magnetic_order": "antiferromagnetic", "kind_of_order_is_decided_in_this_method": false}, "notes_on_the_results": {"notes": ["In 10²¹ V/m², Vzz comes out as +2.65 (asymmetry 0.05) at Ce. That isn't given as a value, since the f shell may be partly filled, and this calculation can't be relied on for which of its orbitals are filled.", "By Löwdin's projections, Bi's p orbital along the axis of Vzz holds 0.84 electrons, and the two across it 0.81 each on average. These counts move charge from anions to cations, so they compare only between sites with like neighbours, and to about 0.03 electron. In our tests an imbalance of under 0.2 electron followed the gradient poorly.", "The remaining notes are on the crystal's structure and ground state.", "The magnetic order is undecided, since the states that were compared may fill their orbitals differently.", "Beside the open 4f shell of trivalent Ce, the gap in r²SCAN+rVV10 usually opens at the 4f levels, and one of this size was typically a third of HSE06's in our tests."]}, "run_times": {"this_property": ["r²SCAN+rVV10 single point with electric field gradients, with its SCF unconverged, 2 runs (24 atoms, 48 k-points, spin-polarised, 800 eV cutoff): 64 to 71 min each on 16 vCPUs (Intel Xeon).", "r²SCAN+rVV10 single point with electric field gradients, 2 runs (24 atoms, 48 k-points, spin-polarised, 800 eV cutoff): 33 to 42 min each on 16 vCPUs (Intel Xeon).", "r²SCAN+rVV10 single point (24 atoms, 48 k-points, spin-polarised): 24 min on 16 vCPUs (Intel Xeon).", "Together these used 62 vCPU-hours."]}}